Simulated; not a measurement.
{"formula": "RbHgTlTe", "space_group": "F-43m", "property": "Bader charges", "method": {"name": "r²SCAN+rVV10, with Bader's analysis of the density", "program": "our DFT code", "known_error": "In our tests on over 100 crystals, our DFT code's and VASP's mean charges of an element differed by 0.01 e in the median, and by about 0.3 e at most, in perchlorates, where our DFT code's match a calculation with all the electrons."}, "notes": ["A Bader charge is not an oxidation state: in a salt it's usually smaller, and in an alloy it also counts how the atoms share the space.", "Our own script averages the atoms' charges, and gives any maximum of the density on a bond between two like atoms of a non-metal or metalloid to those atoms.", "The values leave out spin–orbit coupling.", "The remaining notes are on the crystal's structure and ground state.", "The gap in r²SCAN+rVV10 is typically 20 to 30% too narrow, by our tests.", "With spin–orbit coupling a gap in r²SCAN+rVV10 is usually too narrow, so it needn't be nearer the real one than the gap without."], "structure": {"cell": {"a": 8.21}, "sites": [["Rb", "4a", 0, 0, 0], ["Hg", "4c", 0.25, 0.25, 0.25], ["Tl", "4b", 0.5, 0.5, 0.5], ["Te", "4d", 0.75, 0.75, 0.75]], "relaxed_in": "r²SCAN+rVV10", "starting_structure": "a calculated one from the Alexandria database"}, "values": {"mean_charges_e": {"Rb": 0.75, "Hg": -0.14, "Tl": 0.38, "Te": -0.99}, "mean_basin_volumes_Å3": {"Rb": 25.6, "Hg": 35.1, "Tl": 32.0, "Te": 45.6}}, "ground_state": {"method": "r²SCAN+rVV10", "program": "our DFT code", "energy_above_hull_meV_per_atom": 51, "magnetic_order": "none"}, "run_times": {"this_property": ["Our DFT code, r²SCAN+rVV10 single point with Bader charges (4 atoms, 7×7×7 k-mesh): 9 s on 4 vCPUs (Intel Xeon)."]}}